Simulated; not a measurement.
{"formula": "Sc5Mg2Ir2Au", "space_group": "P4/mbm", "property": "electric field gradients and quadrupole couplings", "method": {"name": "r²SCAN", "program": "dft", "known_error": "In our tests on 74 crystals, 83 quadrupole couplings of various elements lay typically 10% from the measured ones, and within 25% four times in five, though small ones can be far off."}, "notes": ["Spin–orbit coupling is left out, which can move the gradients at and beside Ir and Au. In our tests it moved some heavy elements' by next to nothing, and Bi's in Bi₂Se₃ by over half."], "caution": "Some of these results are doubtful; see the notes after them.", "values": {"sites": null}, "structure": {"cell": {"a": 10.987, "c": 3.487}, "sites": [["Sc", "2c", 0, 0.5, 0.5], ["Sc", "8j", 0.0726, 0.2014, 0.5], ["Mg", "4g", 0.1741, 0.6741, 0], ["Ir", "4g", 0.3686, 0.8686, 0], ["Au", "2a", 0, 0, 0]], "relaxed_in": "r²SCAN", "starting_structure": "a calculated one from the Alexandria database"}, "ground_state": {"method": "r²SCAN", "program": "dft", "energy_above_hull_meV_per_atom": 86, "magnetic_order": "none"}, "notes_on_the_results": {"notes": ["The gradients are for atoms at rest. Vzz is the tensor's principal value of largest size, in 10²¹ V/m², and η its asymmetry. C_Q is the size of eQVzz/h, for ¹⁹⁷Au, which has spin 3/2 and Q = +547 mb (Stone, IAEA, INDC(NDS)-0833, 2021). A site's number counts its element's sites in the structure's order. None is given as a value, since a gradient at Au didn't settle.", "The gradient at Au didn't settle, since its Vzz of about −0.82 changes by 2.72 on a coarser mesh of k-points.", "Vzz at other sites: Sc1 +5.84, Sc2 +4.67, Mg −0.72, Ir +20.2.", "At another element's site that isn't called unsure, a coarser mesh of k-points may change the gradient by up to a quarter, or by 0.04 × 10²¹ V/m² where it is small."]}, "run_times": {"this_property": ["r²SCAN single point with electric field gradients, 2 runs (20 atoms, 800 eV cutoff): 73 s (224 k-points) and 2.1 min (450 k-points) on 16 vCPUs (Intel Xeon)."]}}